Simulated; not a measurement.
{"formula": "La6As2TeSe3", "space_group": "C2/m", "property": "band gap", "method": {"name": "HSE06, without phonons or spin–orbit coupling, but for the values that name the coupling", "program": "dft", "known_error": "In our tests HSE06 closed several narrow gaps, of up to 0.3 eV, and an optical one of 0.75 eV. A zero can also be false where the real crystal has a lower symmetry."}, "notes": ["The calculation keeps the crystal's symmetry, so it could miss a gap that needs orbitals or charges to order, or atoms to pair."], "structure": {"cell": {"a": 19.01, "b": 4.363, "c": 8.751, "beta": 102.92}, "sites": [["La", "4i", 0.1694, 0, 0.5787], ["La", "4i", 0.1729, 0, 0.0947], ["La", "4i", 0.4962, 0, 0.7336], ["As", "4i", 0.333, 0, 0.6667], ["Te", "2a", 0, 0, 0], ["Se", "2c", 0, 0, 0.5], ["Se", "4i", 0.3365, 0, 0.167]], "relaxed_in": "r²SCAN+rVV10", "starting_structure": "a calculated one from the Alexandria database"}, "values": {"band_gap_eV": 0.0, "band_gap_with_spin_orbit_eV": 0.0}, "ground_state": {"method": "r²SCAN+rVV10", "program": "dft", "energy_above_hull_meV_per_atom": 17, "band_gap_eV": 0.0, "band_gap_with_spin_orbit_eV": 0.0, "magnetic_order": "none"}, "notes_on_the_results": {"notes": ["When HSE06 is made self-consistent with spin–orbit coupling, there is still no gap."]}, "run_times": {"this_property": ["HSE06 single point with band energies (12 atoms, 36 k-points, bands at 14 k-points): 65 s on 16 vCPUs (Intel Xeon).", "r²SCAN+SOC single point with band energies (12 atoms, 96 k-points, with a search for the band edges over many further k-points): 2.2 min on 16 vCPUs (AMD EPYC).", "HSE06+SOC single point with band energies (12 atoms, 36 k-points, bands at 4 k-points): 3.3 min on 32 vCPUs (AMD EPYC).", "r²SCAN single point (12 atoms, 36 k-points): 7 s on 4 vCPUs (AMD EPYC).", "r²SCAN single point (12 atoms, 288 k-points): 20 s on 16 vCPUs (AMD EPYC).", "r²SCAN single point with band energies (12 atoms, 144 k-points, bands at 204 k-points): 28 s on 16 vCPUs (AMD EPYC).", "Together these used 2.9 vCPU-hours."]}}